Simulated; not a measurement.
{"material": "amorphous Er₀.₆Al₀.₄O₁.₀₉N₀.₂₇ on GaN", "family": "amorphous insulators on GaN and silicon carbide", "design": {"channel": "GaN", "host": "Er", "guest": "Al", "share": 0.4, "nitrogen": 0.2}, "what": "one periodic stack of amorphous Er₀.₆Al₀.₄O₁.₀₉N₀.₂₇ and GaN(0001), with two interfaces", "formula": "Al20Er30Ga120H18N136O60", "method": "Quenched from the melt with the learned potential PET-MAD, and partly relaxed in r²SCAN (our DFT code) with the channel's inner planes held. The barriers use this stack's line-up, HSE06 edges for the channel, and dielectric-dependent PBE0 edges for the vibrating glass. The channel is two mirrored halves, whose backs are capped with hydrogen and face each other across a gap.", "check_against_measurements": {"summary": "Barriers for holes were compared with 18 photoemission values from three groups, mostly of simple oxides on GaN. A change of insulator within one group's values was 0.63 eV off, against 1.03 eV for predicting no change, but among the metal oxides alone it was hardly better than predicting no change. Barriers for electrons failed the same check (1.6 eV off, no better than no change), and oxynitrides, the interface's own dipole and the other properties are unchecked.", "properties": {"barrier for holes": {"bar": "missed, with an error in a change of 0.63 eV, where 0.5 was allowed and predicting no change gives 1.03", "least_change_taken_as_resolved": "0.65 eV"}}, "failed": {"barrier for electrons": "an error in a change of 1.63 eV, against a bar of 0.50 and 1.60 for predicting no change"}}, "known_limit": "Against 12 measured cases on GaN and SiC, ten of this method's conduction edges were within about 0.8 eV, as often high as low. MgO's was about 3 eV too low, and that of an oxide of Al and Ti 1.5 eV too high. So a change in the barrier for electrons between insulators was no better than predicting none. Where our DFT code holds a lanthanide's 4f shell in the core, it uses pslibrary's PAW files with an added f projector. That projector was set by agreement with VASP, so a repeat in VASP isn't wholly independent.", "caveats": ["The learned potential treated Er as Y. DFT has Er with its 4f shell in the core, so the edges leave out any 4f levels.", "By our own rule, a cell is partly crystallised if its cations' strongest Bragg peak is over half a perfect crystal's. Glassy ones have 0.15 to 0.4 of it, and some lie between.", "The hybrid's gaps of these glasses can miss those of real films by about 2 eV either way. Silica's is 9.9 eV against a measured 8.9 (Afanas'ev and Stesmans, 2000), and MgO's barriers on GaN are 2.3 eV for holes and 0.1 for electrons, against a measured 1.2 and 2.8 (Supardan and colleagues, 2019)."], "quench_ps": 13.8, "partly_crystallised": false, "strongest_bragg_peak_of_the_cations": 0.212, "barriers_ev": {"electrons": 1.091, "holes": 0.363}, "r2scan_gap_at_one_k_point_ev": 2.26, "largest_force_left_ev_angstrom": 0.09, "structure_from_learned_potential": {"lattice_angstrom": [[9.567, 5.524, 0.0], [-9.567, 5.524, 0.0], [0.0, 0.0, 46.982]], "sites_fractional": [["Ga", 0.0123, 0.4844, 0.5974], ["Ga", 0.1394, 0.8098, 0.5968], ["Ga", 0.0108, 0.0261, 0.6008], ["Ga", 0.156, 0.3431, 0.6001], ["Ga", 0.3328, 0.6779, 0.5988], ["Ga", 0.3427, 0.1638, 0.5991], ["Ga", 0.4774, 0.4833, 0.5962], ["Ga", 0.683, 0.8263, 0.5972], ["Ga", 0.5027, 0.0004, 0.592], ["Ga", 0.6828, 0.3554, 0.5978], ["Ga", 0.8237, 0.6454, 0.5967], ["Ga", 0.8141, 0.158, 0.5983], ["N", 0.1646, 0.6631, 0.5827], ["N", 0.3225, 0.9847, 0.5858], ["N", 0.1824, 0.1804, 0.5848], ["N", 0.3258, 0.5072, 0.5837], ["N", 0.5123, 0.8353, 0.5849], ["N", 0.5038, 0.3312, 0.5839], ["N", 0.6578, 0.6499, 0.5842], ["N", 0.8348, 0.0004, 0.5842], ["N", 0.6585, 0.1746, 0.5824], ["N", 0.8526, 0.5016, 0.581], ["N", 0.9862, 0.8339, 0.586], ["N", 0.984, 0.3111, 0.5811], ["Ga", 0.1658, 0.6654, 0.5416], ["Ga", 0.3306, 0.9984, 0.542], ["Ga", 0.1686, 0.1693, 0.5431], ["Ga", 0.3311, 0.5003, 0.5423], ["Ga", 0.5014, 0.8317, 0.5419], ["Ga", 0.5007, 0.3325, 0.5422], ["Ga", 0.6654, 0.6642, 0.5419], ["Ga", 0.8347, 0.0015, 0.5426], ["Ga", 0.6683, 0.1696, 0.5411], ["Ga", 0.8361, 0.4998, 0.5408], ["Ga", 0.9975, 0.8344, 0.5429], ["Ga", 0.9985, 0.3308, 0.5413], ["N", 0.0, 0.5, 0.5283], ["N", 0.1667, 0.8333, 0.5283], ["N", 0.0, 0.0, 0.5283], ["N", 0.1667, 0.3333, 0.5283], ["N", 0.3333, 0.6667, 0.5283], ["N", 0.3333, 0.1667, 0.5283], ["N", 0.5, 0.5, 0.5283], ["N", 0.6667, 0.8333, 0.5283], ["N", 0.5, 0.0, 0.5283], ["N", 0.6667, 0.3333, 0.5283], ["N", 0.8333, 0.6667, 0.5283], ["N", 0.8333, 0.1667, 0.5283], ["Ga", 0.0, 0.5, 0.4866], ["Ga", 0.1667, 0.8333, 0.4866], ["Ga", 0.0, 0.0, 0.4866], ["Ga", 0.1667, 0.3333, 0.4866], ["Ga", 0.3333, 0.6667, 0.4866], ["Ga", 0.3333, 0.1667, 0.4866], ["Ga", 0.5, 0.5, 0.4866], ["Ga", 0.6667, 0.8333, 0.4866], ["Ga", 0.5, 0.0, 0.4866], ["Ga", 0.6667, 0.3333, 0.4866], ["Ga", 0.8333, 0.6667, 0.4866], ["Ga", 0.8333, 0.1667, 0.4866], ["N", 0.1667, 0.6667, 0.473], ["N", 0.3333, 1.0, 0.473], ["N", 0.1667, 0.1667, 0.473], ["N", 0.3333, 0.5, 0.473], ["N", 0.5, 0.8333, 0.473], ["N", 0.5, 0.3333, 0.473], ["N", 0.6667, 0.6667, 0.473], ["N", 0.8333, 1.0, 0.473], ["N", 0.6667, 0.1667, 0.473], ["N", 0.8333, 0.5, 0.473], ["N", 0.0, 0.8333, 0.473], ["N", 1.0, 0.3333, 0.473], ["Ga", 0.1667, 0.6667, 0.4314], ["Ga", 0.3333, 1.0, 0.4314], ["Ga", 0.1667, 0.1667, 0.4314], ["Ga", 0.3333, 0.5, 0.4314], ["Ga", 0.5, 0.8333, 0.4314], ["Ga", 0.5, 0.3333, 0.4314], ["Ga", 0.6667, 0.6667, 0.4314], ["Ga", 0.8333, 1.0, 0.4314], ["Ga", 0.6667, 0.1667, 0.4314], ["Ga", 0.8333, 0.5, 0.4314], ["Ga", 0.0, 0.8333, 0.4314], ["Ga", 1.0, 0.3333, 0.4314], ["N", 0.0, 0.5, 0.4177], ["N", 0.1667, 0.8333, 0.4177], ["N", 0.0, 0.0, 0.4177], ["N", 0.1667, 0.3333, 0.4177], ["N", 0.3333, 0.6667, 0.4177], ["N", 0.3333, 0.1667, 0.4177], ["N", 0.5, 0.5, 0.4177], ["N", 0.6667, 0.8333, 0.4177], ["N", 0.5, 0.0, 0.4177], ["N", 0.6667, 0.3333, 0.4177], ["N", 0.8333, 0.6667, 0.4177], ["N", 0.8333, 0.1667, 0.4177], ["Ga", 0.0, 0.5, 0.3761], ["Ga", 0.1667, 0.8333, 0.3761], ["Ga", 0.0, 0.0, 0.3761], ["Ga", 0.1667, 0.3333, 0.3761], ["Ga", 0.3333, 0.6667, 0.3761], ["Ga", 0.3333, 0.1667, 0.3761], ["Ga", 0.5, 0.5, 0.3761], ["Ga", 0.6667, 0.8333, 0.3761], ["Ga", 0.5, 0.0, 0.3761], ["Ga", 0.6667, 0.3333, 0.3761], ["Ga", 0.8333, 0.6667, 0.3761], ["Ga", 0.8333, 0.1667, 0.3761], ["N", 0.1667, 0.6667, 0.3625], ["N", 0.3333, 1.0, 0.3625], ["N", 0.1667, 0.1667, 0.3625], ["N", 0.3333, 0.5, 0.3625], ["N", 0.5, 0.8333, 0.3625], ["N", 0.5, 0.3333, 0.3625], ["N", 0.6667, 0.6667, 0.3625], ["N", 0.8333, 1.0, 0.3625], ["N", 0.6667, 0.1667, 0.3625], ["N", 0.8333, 0.5, 0.3625], ["N", 0.0, 0.8333, 0.3625], ["N", 1.0, 0.3333, 0.3625], ["H", 0.3333, 1.0, 0.3407], ["H", 0.1667, 0.1667, 0.3407], ["H", 0.3333, 0.5, 0.3407], ["H", 0.5, 0.8333, 0.3407], ["H", 0.6667, 0.6667, 0.3407], ["H", 0.6667, 0.1667, 0.3407], ["H", 0.8333, 0.5, 0.3407], ["H", 0.0, 0.8333, 0.3407], ["H", 1.0, 0.3333, 0.3407], ["Ga", 0.9976, 0.4995, 0.0013], ["Ga", 0.1685, 0.8353, 1.0], ["Ga", 0.004, 0.0019, 0.0012], ["Ga", 0.1616, 0.3277, 0.9951], ["Ga", 0.3322, 0.6699, 0.9975], ["Ga", 0.3381, 0.1704, 0.0], ["Ga", 0.5008, 0.5006, 0.9986], ["Ga", 0.6684, 0.8306, 0.0002], ["Ga", 0.5043, 0.0043, 0.0011], ["Ga", 0.6663, 0.337, 0.0026], ["Ga", 0.834, 0.6686, 0.0026], ["Ga", 0.8361, 0.168, 0.0013], ["N", 0.1674, 0.6669, 0.0132], ["N", 0.3361, 0.0017, 0.0138], ["N", 0.1691, 0.1696, 0.0135], ["N", 0.3305, 0.4999, 0.0103], ["N", 0.5001, 0.8334, 0.0124], ["N", 0.4999, 0.3372, 0.0148], ["N", 0.6643, 0.6639, 0.0143], ["N", 0.8346, 0.9994, 0.0136], ["N", 0.669, 0.1693, 0.0148], ["N", 0.8341, 0.5019, 0.0154], ["N", 0.0026, 0.8351, 0.0143], ["N", 0.0037, 0.3351, 0.0132], ["Ga", 0.1674, 0.6669, 0.0549], ["Ga", 0.3336, 0.0006, 0.0552], ["Ga", 0.1675, 0.1681, 0.0549], ["Ga", 0.3323, 0.4994, 0.0535], ["Ga", 0.4995, 0.8327, 0.0548], ["Ga", 0.4996, 0.3341, 0.0557], ["Ga", 0.6655, 0.6655, 0.0556], ["Ga", 0.8335, 0.9997, 0.0553], ["Ga", 0.667, 0.1669, 0.0559], ["Ga", 0.8337, 0.5001, 0.0562], ["Ga", 0.0009, 0.8339, 0.0557], ["Ga", 0.0017, 0.3337, 0.0549], ["N", 0.0, 0.5, 0.0689], ["N", 0.1667, 0.8333, 0.0689], ["N", 0.0, 0.0, 0.0689], ["N", 0.1667, 0.3333, 0.0689], ["N", 0.3333, 0.6667, 0.0689], ["N", 0.3333, 0.1667, 0.0689], ["N", 0.5, 0.5, 0.0689], ["N", 0.6667, 0.8333, 0.0689], ["N", 0.5, 0.0, 0.0689], ["N", 0.6667, 0.3333, 0.0689], ["N", 0.8333, 0.6667, 0.0689], ["N", 0.8333, 0.1667, 0.0689], ["Ga", 0.0, 0.5, 0.1106], ["Ga", 0.1667, 0.8333, 0.1106], ["Ga", 0.0, 0.0, 0.1106], ["Ga", 0.1667, 0.3333, 0.1106], ["Ga", 0.3333, 0.6667, 0.1106], ["Ga", 0.3333, 0.1667, 0.1106], ["Ga", 0.5, 0.5, 0.1106], ["Ga", 0.6667, 0.8333, 0.1106], ["Ga", 0.5, 0.0, 0.1106], ["Ga", 0.6667, 0.3333, 0.1106], ["Ga", 0.8333, 0.6667, 0.1106], ["Ga", 0.8333, 0.1667, 0.1106], ["N", 0.1667, 0.6667, 0.1242], ["N", 0.3333, 1.0, 0.1242], ["N", 0.1667, 0.1667, 0.1242], ["N", 0.3333, 0.5, 0.1242], ["N", 0.5, 0.8333, 0.1242], ["N", 0.5, 0.3333, 0.1242], ["N", 0.6667, 0.6667, 0.1242], ["N", 0.8333, 1.0, 0.1242], ["N", 0.6667, 0.1667, 0.1242], ["N", 0.8333, 0.5, 0.1242], ["N", 0.0, 0.8333, 0.1242], ["N", 1.0, 0.3333, 0.1242], ["Ga", 0.1667, 0.6667, 0.1658], ["Ga", 0.3333, 1.0, 0.1658], ["Ga", 0.1667, 0.1667, 0.1658], ["Ga", 0.3333, 0.5, 0.1658], ["Ga", 0.5, 0.8333, 0.1658], ["Ga", 0.5, 0.3333, 0.1658], ["Ga", 0.6667, 0.6667, 0.1658], ["Ga", 0.8333, 1.0, 0.1658], ["Ga", 0.6667, 0.1667, 0.1658], ["Ga", 0.8333, 0.5, 0.1658], ["Ga", 0.0, 0.8333, 0.1658], ["Ga", 1.0, 0.3333, 0.1658], ["N", 0.0, 0.5, 0.1795], ["N", 0.1667, 0.8333, 0.1795], ["N", 0.0, 0.0, 0.1795], ["N", 0.1667, 0.3333, 0.1795], ["N", 0.3333, 0.6667, 0.1795], ["N", 0.3333, 0.1667, 0.1795], ["N", 0.5, 0.5, 0.1795], ["N", 0.6667, 0.8333, 0.1795], ["N", 0.5, 0.0, 0.1795], ["N", 0.6667, 0.3333, 0.1795], ["N", 0.8333, 0.6667, 0.1795], ["N", 0.8333, 0.1667, 0.1795], ["Ga", 0.0, 0.5, 0.2211], ["Ga", 0.1667, 0.8333, 0.2211], ["Ga", 0.0, 0.0, 0.2211], ["Ga", 0.1667, 0.3333, 0.2211], ["Ga", 0.3333, 0.6667, 0.2211], ["Ga", 0.3333, 0.1667, 0.2211], ["Ga", 0.5, 0.5, 0.2211], ["Ga", 0.6667, 0.8333, 0.2211], ["Ga", 0.5, 0.0, 0.2211], ["Ga", 0.6667, 0.3333, 0.2211], ["Ga", 0.8333, 0.6667, 0.2211], ["Ga", 0.8333, 0.1667, 0.2211], ["N", 0.1667, 0.6667, 0.2347], ["N", 0.3333, 1.0, 0.2347], ["N", 0.1667, 0.1667, 0.2347], ["N", 0.3333, 0.5, 0.2347], ["N", 0.5, 0.8333, 0.2347], ["N", 0.5, 0.3333, 0.2347], ["N", 0.6667, 0.6667, 0.2347], ["N", 0.8333, 1.0, 0.2347], ["N", 0.6667, 0.1667, 0.2347], ["N", 0.8333, 0.5, 0.2347], ["N", 0.0, 0.8333, 0.2347], ["N", 1.0, 0.3333, 0.2347], ["H", 0.3333, 1.0, 0.2565], ["H", 0.1667, 0.1667, 0.2565], ["H", 0.3333, 0.5, 0.2565], ["H", 0.5, 0.8333, 0.2565], ["H", 0.6667, 0.6667, 0.2565], ["H", 0.6667, 0.1667, 0.2565], ["H", 0.8333, 0.5, 0.2565], ["H", 0.0, 0.8333, 0.2565], ["H", 1.0, 0.3333, 0.2565], ["O", 0.6241, 0.8698, 0.7982], ["Er", 0.7841, 0.0736, 0.7281], ["O", 0.9915, 0.1544, 0.7457], ["N", 0.3562, 0.4259, 0.8382], ["N", 0.3483, 0.1817, 0.9599], ["Er", 0.13, 0.6538, 0.933], ["N", 0.9309, 0.8475, 0.8885], ["Al", 0.8989, 0.1888, 0.8331], ["N", 0.7452, 0.443, 0.7282], ["O", 0.9717, 0.5077, 0.9621], ["Al", 0.9208, 0.5954, 0.6537], ["O", 0.3093, 0.4014, 0.8945], ["O", 0.088, 0.4662, 0.9081], ["N", 0.033, 0.3558, 0.8192], ["Al", 0.5225, 0.69, 0.709], ["Al", 0.89, 0.4112, 0.7112], ["Er", 0.8173, 0.9599, 0.8723], ["N", 0.1463, 0.2992, 0.9539], ["O", 0.6472, 0.6317, 0.7087], ["Al", 0.5867, 0.9683, 0.824], ["O", 0.1946, 0.0851, 0.9126], ["N", 0.0409, 0.4623, 0.7352], ["Er", 0.464, 0.7041, 0.7688], ["Er", 0.3246, 0.4945, 0.9346], ["O", 0.3126, 0.7983, 0.7644], ["N", 0.0526, 0.1066, 0.6391], ["Al", 0.8199, 0.509, 0.9499], ["Er", 0.1716, 0.3551, 0.7317], ["Al", 0.1777, 0.1518, 0.9469], ["O", 0.5009, 0.0029, 0.6756], ["Er", 0.234, 0.5775, 0.6668], ["O", 0.3291, 0.6782, 0.9563], ["Er", 0.5053, 0.4106, 0.7281], ["O", 0.537, 0.3194, 0.9082], ["Al", 0.674, 0.317, 0.759], ["O", 0.3427, 0.7612, 0.6348], ["O", 0.4012, 0.0374, 0.723], ["N", 0.75, 0.4859, 0.6332], ["Er", 0.8595, 0.8409, 0.9366], ["O", 0.4187, 0.4348, 0.6342], ["O", 0.7469, 0.2093, 0.7578], ["O", 0.3937, 0.5509, 0.7302], ["O", 0.4776, 0.6715, 0.6731], ["O", 0.6066, 0.9001, 0.8564], ["O", 0.1679, 0.3582, 0.6834], ["O", 0.5835, 0.5542, 0.7725], ["Er", 0.1187, 0.6969, 0.738], ["Er", 0.9493, 0.2407, 0.922], ["Al", 0.254, 0.0623, 0.7172], ["O", 0.831, 0.5354, 0.9127], ["Er", 0.6115, 0.5671, 0.6581], ["N", 0.0985, 0.4404, 0.6301], ["Er", 0.4533, 0.3659, 0.8014], ["O", 0.9346, 0.7242, 0.7352], ["Al", 0.7795, 0.8654, 0.8073], ["O", 0.8244, 0.1787, 0.9626], ["O", 0.4351, 0.6791, 0.8975], ["O", 0.2913, 0.2375, 0.716], ["O", 0.872, 0.8692, 0.7771], ["O", 0.2566, 0.6122, 0.8538], ["O", 0.8915, 0.0292, 0.8242], ["O", 0.4762, 0.9683, 0.907], ["Al", 0.716, 0.3663, 0.8966], ["Er", 0.9502, 0.9175, 0.666], ["O", 0.1911, 0.8273, 0.9014], ["O", 0.7994, 0.2408, 0.6954], ["Er", 0.0772, 0.0661, 0.7776], ["O", 0.533, 0.0294, 0.9608], ["N", 0.5613, 0.86, 0.7236], ["O", 0.2513, 0.0618, 0.802], ["O", 0.7378, 0.3963, 0.7946], ["Al", 0.6813, 0.2989, 0.8305], ["Er", 0.6237, 0.2314, 0.6645], ["Er", 0.6351, 0.918, 0.6594], ["O", 0.8328, 0.0047, 0.6852], ["Er", 0.862, 0.6522, 0.8606], ["O", 0.673, 0.8092, 0.9617], ["N", 0.6663, 0.3443, 0.9619], ["O", 0.2366, 0.3098, 0.7825], ["Er", 0.0222, 0.462, 0.8631], ["N", 0.7846, 0.4097, 0.8602], ["O", 0.4947, 0.4821, 0.9578], ["Al", 0.3495, 0.0596, 0.8315], ["O", 0.0683, 0.7531, 0.6374], ["O", 0.7217, 0.1554, 0.8242], ["O", 0.5229, 0.3596, 0.6814], ["Er", 0.3372, 0.0001, 0.9345], ["O", 0.7843, 0.9796, 0.9163], ["O", 0.0483, 0.6657, 0.8458], ["Er", 0.2033, 0.7045, 0.8115], ["O", 0.8357, 0.6638, 0.9632], ["Al", 0.3527, 0.536, 0.8687], ["Er", 0.8226, 0.6486, 0.7785], ["Er", 0.3837, 0.8322, 0.8721], ["O", 0.267, 0.7719, 0.6962], ["O", 0.1736, 0.981, 0.7489], ["O", 0.0238, 0.0041, 0.9613], ["Er", 0.3707, 0.018, 0.7708], ["O", 0.2445, 0.0345, 0.8615], ["O", 0.1841, 0.8363, 0.9611], ["O", 0.2821, 0.5736, 0.7936], ["Al", 0.8029, 0.6214, 0.7123], ["N", 0.4004, 0.9266, 0.8236], ["O", 0.9259, 0.1974, 0.871], ["Er", 0.9441, 0.3949, 0.7792], ["O", 0.1744, 0.0001, 0.6836], ["N", 0.7385, 0.1331, 0.6366], ["O", 0.7269, 0.8056, 0.6363], ["Er", 0.2839, 0.91, 0.6562], ["O", 0.3848, 0.1364, 0.638], ["O", 0.9742, 0.5144, 0.6793], ["N", 0.4953, 0.2398, 0.8349], ["O", 0.8528, 0.6784, 0.6763], ["O", 0.7508, 0.248, 0.9154], ["O", 0.018, 0.6247, 0.7824], ["Al", 0.5077, 0.335, 0.9462], ["Er", 0.2878, 0.2505, 0.6642], ["Al", 0.2206, 0.4117, 0.8119], ["O", 0.495, 0.2558, 0.7623], ["Al", 0.6836, 0.194, 0.9501], ["O", 0.778, 0.7234, 0.8255], ["Er", 0.9574, 0.2375, 0.659], ["Al", 0.1216, 0.9354, 0.8885], ["Er", 0.559, 0.8615, 0.9314], ["Er", 0.3699, 0.2659, 0.8737], ["Al", 0.4342, 0.9077, 0.7092]]}, "structure_after_r2scan": {"lattice_angstrom": [[9.567, 5.524, 0.0], [-9.567, 5.524, 0.0], [0.0, 0.0, 46.982]], "sites_fractional": [["Ga", 0.0128, 0.4846, 0.598], ["Ga", 0.1411, 0.8123, 0.5971], ["Ga", 0.0095, 0.0258, 0.6012], ["Ga", 0.1561, 0.3431, 0.6004], ["Ga", 0.3317, 0.6783, 0.5994], ["Ga", 0.3395, 0.1621, 0.5993], ["Ga", 0.4789, 0.4851, 0.5971], ["Ga", 0.6818, 0.8259, 0.5978], ["Ga", 0.501, 0.0001, 0.5921], ["Ga", 0.6822, 0.3572, 0.5981], ["Ga", 0.8235, 0.6449, 0.598], ["Ga", 0.8139, 0.1583, 0.5993], ["N", 0.1638, 0.6636, 0.583], ["N", 0.3221, 0.985, 0.5854], ["N", 0.1808, 0.1798, 0.585], ["N", 0.3265, 0.5074, 0.5842], ["N", 0.5112, 0.8352, 0.5852], ["N", 0.5024, 0.3309, 0.5845], ["N", 0.6581, 0.6505, 0.5844], ["N", 0.8335, 0.0004, 0.5846], ["N", 0.6589, 0.1747, 0.5831], ["N", 0.8523, 0.5006, 0.5813], ["N", 0.9865, 0.8341, 0.5863], ["N", 0.9843, 0.3118, 0.5815], ["Ga", 0.1656, 0.6655, 0.5419], ["Ga", 0.3303, 0.9983, 0.5421], ["Ga", 0.1685, 0.1694, 0.5433], ["Ga", 0.3312, 0.5004, 0.5427], ["Ga", 0.5014, 0.8316, 0.5422], ["Ga", 0.5006, 0.3326, 0.5426], ["Ga", 0.6654, 0.6641, 0.5423], ["Ga", 0.8345, 0.0015, 0.5429], ["Ga", 0.6684, 0.17, 0.5416], ["Ga", 0.8364, 0.5, 0.5411], ["Ga", 0.9969, 0.8341, 0.5433], ["Ga", 0.9982, 0.3307, 0.5416], ["N", 0.0, 0.5, 0.5283], ["N", 0.1667, 0.8333, 0.5283], ["N", 0.0, 0.0, 0.5283], ["N", 0.1667, 0.3333, 0.5283], ["N", 0.3333, 0.6667, 0.5283], ["N", 0.3333, 0.1667, 0.5283], ["N", 0.5, 0.5, 0.5283], ["N", 0.6667, 0.8333, 0.5283], ["N", 0.5, 0.0, 0.5283], ["N", 0.6667, 0.3333, 0.5283], ["N", 0.8333, 0.6667, 0.5283], ["N", 0.8333, 0.1667, 0.5283], ["Ga", 0.0, 0.5, 0.4866], ["Ga", 0.1667, 0.8333, 0.4866], ["Ga", 0.0, 0.0, 0.4866], ["Ga", 0.1667, 0.3333, 0.4866], ["Ga", 0.3333, 0.6667, 0.4866], ["Ga", 0.3333, 0.1667, 0.4866], ["Ga", 0.5, 0.5, 0.4866], ["Ga", 0.6667, 0.8333, 0.4866], ["Ga", 0.5, 0.0, 0.4866], ["Ga", 0.6667, 0.3333, 0.4866], ["Ga", 0.8333, 0.6667, 0.4866], ["Ga", 0.8333, 0.1667, 0.4866], ["N", 0.1667, 0.6667, 0.473], ["N", 0.3333, 1.0, 0.473], ["N", 0.1667, 0.1667, 0.473], ["N", 0.3333, 0.5, 0.473], ["N", 0.5, 0.8333, 0.473], ["N", 0.5, 0.3333, 0.473], ["N", 0.6667, 0.6667, 0.473], ["N", 0.8333, 1.0, 0.473], ["N", 0.6667, 0.1667, 0.473], ["N", 0.8333, 0.5, 0.473], ["N", 0.0, 0.8333, 0.473], ["N", 1.0, 0.3333, 0.473], ["Ga", 0.1667, 0.6667, 0.4314], ["Ga", 0.3333, 1.0, 0.4314], ["Ga", 0.1667, 0.1667, 0.4314], ["Ga", 0.3333, 0.5, 0.4314], ["Ga", 0.5, 0.8333, 0.4314], ["Ga", 0.5, 0.3333, 0.4314], ["Ga", 0.6667, 0.6667, 0.4314], ["Ga", 0.8333, 1.0, 0.4314], ["Ga", 0.6667, 0.1667, 0.4314], ["Ga", 0.8333, 0.5, 0.4314], ["Ga", 0.0, 0.8333, 0.4314], ["Ga", 1.0, 0.3333, 0.4314], ["N", 0.0, 0.5, 0.4177], ["N", 0.1667, 0.8333, 0.4177], ["N", 0.0, 0.0, 0.4177], ["N", 0.1667, 0.3333, 0.4177], ["N", 0.3333, 0.6667, 0.4177], ["N", 0.3333, 0.1667, 0.4177], ["N", 0.5, 0.5, 0.4177], ["N", 0.6667, 0.8333, 0.4177], ["N", 0.5, 0.0, 0.4177], ["N", 0.6667, 0.3333, 0.4177], ["N", 0.8333, 0.6667, 0.4177], ["N", 0.8333, 0.1667, 0.4177], ["Ga", 0.0, 0.5, 0.3761], ["Ga", 0.1667, 0.8333, 0.3761], ["Ga", 0.0, 0.0, 0.3761], ["Ga", 0.1667, 0.3333, 0.3761], ["Ga", 0.3333, 0.6667, 0.3761], ["Ga", 0.3333, 0.1667, 0.3761], ["Ga", 0.5, 0.5, 0.3761], ["Ga", 0.6667, 0.8333, 0.3761], ["Ga", 0.5, 0.0, 0.3761], ["Ga", 0.6667, 0.3333, 0.3761], ["Ga", 0.8333, 0.6667, 0.3761], ["Ga", 0.8333, 0.1667, 0.3761], ["N", 0.1667, 0.6667, 0.3625], ["N", 0.3333, 1.0, 0.3625], ["N", 0.1667, 0.1667, 0.3625], ["N", 0.3333, 0.5, 0.3625], ["N", 0.5, 0.8333, 0.3625], ["N", 0.5, 0.3333, 0.3625], ["N", 0.6667, 0.6667, 0.3625], ["N", 0.8333, 1.0, 0.3625], ["N", 0.6667, 0.1667, 0.3625], ["N", 0.8333, 0.5, 0.3625], ["N", 0.0, 0.8333, 0.3625], ["N", 1.0, 0.3333, 0.3625], ["H", 0.3333, 1.0, 0.3407], ["H", 0.1667, 0.1667, 0.3407], ["H", 0.3333, 0.5, 0.3407], ["H", 0.5, 0.8333, 0.3407], ["H", 0.6667, 0.6667, 0.3407], ["H", 0.6667, 0.1667, 0.3407], ["H", 0.8333, 0.5, 0.3407], ["H", 0.0, 0.8333, 0.3407], ["H", 1.0, 0.3333, 0.3407], ["Ga", 0.9985, 0.5021, 0.0006], ["Ga", 0.1702, 0.837, 0.9995], ["Ga", 0.0045, 0.0029, 0.0006], ["Ga", 0.1619, 0.3285, 0.9946], ["Ga", 0.3328, 0.6705, 0.9973], ["Ga", 0.3388, 0.1717, 0.9995], ["Ga", 0.5004, 0.5014, 0.9982], ["Ga", 0.6686, 0.8318, 0.9997], ["Ga", 0.5051, 0.0059, 0.0004], ["Ga", 0.667, 0.339, 0.0019], ["Ga", 0.8346, 0.6707, 0.0019], ["Ga", 0.8369, 0.1701, 0.0006], ["N", 0.1684, 0.6685, 0.0129], ["N", 0.3373, 0.0034, 0.0135], ["N", 0.1695, 0.1704, 0.0131], ["N", 0.331, 0.5009, 0.0103], ["N", 0.5006, 0.8348, 0.0121], ["N", 0.5006, 0.3387, 0.0145], ["N", 0.6646, 0.665, 0.014], ["N", 0.8354, 0.0012, 0.0131], ["N", 0.6698, 0.1711, 0.0144], ["N", 0.8351, 0.5039, 0.015], ["N", 0.0038, 0.8365, 0.0138], ["N", 0.0043, 0.3373, 0.0127], ["Ga", 0.1674, 0.667, 0.0547], ["Ga", 0.3339, 0.0008, 0.055], ["Ga", 0.1675, 0.1682, 0.0546], ["Ga", 0.3323, 0.4994, 0.0534], ["Ga", 0.4996, 0.8331, 0.0545], ["Ga", 0.4996, 0.3343, 0.0554], ["Ga", 0.6655, 0.6656, 0.0553], ["Ga", 0.8336, 0.0001, 0.055], ["Ga", 0.667, 0.1672, 0.0556], ["Ga", 0.8337, 0.5004, 0.0559], ["Ga", 0.0011, 0.8341, 0.0554], ["Ga", 0.0018, 0.3341, 0.0546], ["N", 0.0, 0.5, 0.0689], ["N", 0.1667, 0.8333, 0.0689], ["N", 0.0, 0.0, 0.0689], ["N", 0.1667, 0.3333, 0.0689], ["N", 0.3333, 0.6667, 0.0689], ["N", 0.3333, 0.1667, 0.0689], ["N", 0.5, 0.5, 0.0689], ["N", 0.6667, 0.8333, 0.0689], ["N", 0.5, 0.0, 0.0689], ["N", 0.6667, 0.3333, 0.0689], ["N", 0.8333, 0.6667, 0.0689], ["N", 0.8333, 0.1667, 0.0689], ["Ga", 0.0, 0.5, 0.1106], ["Ga", 0.1667, 0.8333, 0.1106], ["Ga", 0.0, 0.0, 0.1106], ["Ga", 0.1667, 0.3333, 0.1106], ["Ga", 0.3333, 0.6667, 0.1106], ["Ga", 0.3333, 0.1667, 0.1106], ["Ga", 0.5, 0.5, 0.1106], ["Ga", 0.6667, 0.8333, 0.1106], ["Ga", 0.5, 0.0, 0.1106], ["Ga", 0.6667, 0.3333, 0.1106], ["Ga", 0.8333, 0.6667, 0.1106], ["Ga", 0.8333, 0.1667, 0.1106], ["N", 0.1667, 0.6667, 0.1242], ["N", 0.3333, 1.0, 0.1242], ["N", 0.1667, 0.1667, 0.1242], ["N", 0.3333, 0.5, 0.1242], ["N", 0.5, 0.8333, 0.1242], ["N", 0.5, 0.3333, 0.1242], ["N", 0.6667, 0.6667, 0.1242], ["N", 0.8333, 1.0, 0.1242], ["N", 0.6667, 0.1667, 0.1242], ["N", 0.8333, 0.5, 0.1242], ["N", 0.0, 0.8333, 0.1242], ["N", 1.0, 0.3333, 0.1242], ["Ga", 0.1667, 0.6667, 0.1658], ["Ga", 0.3333, 1.0, 0.1658], ["Ga", 0.1667, 0.1667, 0.1658], ["Ga", 0.3333, 0.5, 0.1658], ["Ga", 0.5, 0.8333, 0.1658], ["Ga", 0.5, 0.3333, 0.1658], ["Ga", 0.6667, 0.6667, 0.1658], ["Ga", 0.8333, 1.0, 0.1658], ["Ga", 0.6667, 0.1667, 0.1658], ["Ga", 0.8333, 0.5, 0.1658], ["Ga", 0.0, 0.8333, 0.1658], ["Ga", 1.0, 0.3333, 0.1658], ["N", 0.0, 0.5, 0.1795], ["N", 0.1667, 0.8333, 0.1795], ["N", 0.0, 0.0, 0.1795], ["N", 0.1667, 0.3333, 0.1795], ["N", 0.3333, 0.6667, 0.1795], ["N", 0.3333, 0.1667, 0.1795], ["N", 0.5, 0.5, 0.1795], ["N", 0.6667, 0.8333, 0.1795], ["N", 0.5, 0.0, 0.1795], ["N", 0.6667, 0.3333, 0.1795], ["N", 0.8333, 0.6667, 0.1795], ["N", 0.8333, 0.1667, 0.1795], ["Ga", 0.0, 0.5, 0.2211], ["Ga", 0.1667, 0.8333, 0.2211], ["Ga", 0.0, 0.0, 0.2211], ["Ga", 0.1667, 0.3333, 0.2211], ["Ga", 0.3333, 0.6667, 0.2211], ["Ga", 0.3333, 0.1667, 0.2211], ["Ga", 0.5, 0.5, 0.2211], ["Ga", 0.6667, 0.8333, 0.2211], ["Ga", 0.5, 0.0, 0.2211], ["Ga", 0.6667, 0.3333, 0.2211], ["Ga", 0.8333, 0.6667, 0.2211], ["Ga", 0.8333, 0.1667, 0.2211], ["N", 0.1667, 0.6667, 0.2347], ["N", 0.3333, 1.0, 0.2347], ["N", 0.1667, 0.1667, 0.2347], ["N", 0.3333, 0.5, 0.2347], ["N", 0.5, 0.8333, 0.2347], ["N", 0.5, 0.3333, 0.2347], ["N", 0.6667, 0.6667, 0.2347], ["N", 0.8333, 1.0, 0.2347], ["N", 0.6667, 0.1667, 0.2347], ["N", 0.8333, 0.5, 0.2347], ["N", 0.0, 0.8333, 0.2347], ["N", 1.0, 0.3333, 0.2347], ["H", 0.3333, 1.0, 0.2565], ["H", 0.1667, 0.1667, 0.2565], ["H", 0.3333, 0.5, 0.2565], ["H", 0.5, 0.8333, 0.2565], ["H", 0.6667, 0.6667, 0.2565], ["H", 0.6667, 0.1667, 0.2565], ["H", 0.8333, 0.5, 0.2565], ["H", 0.0, 0.8333, 0.2565], ["H", 1.0, 0.3333, 0.2565], ["O", 0.6237, 0.8681, 0.7984], ["Er", 0.7926, 0.0783, 0.7282], ["O", 0.0001, 0.1556, 0.7442], ["N", 0.3563, 0.4261, 0.8378], ["N", 0.3494, 0.1826, 0.9593], ["Er", 0.138, 0.6597, 0.9328], ["N", 0.9305, 0.8525, 0.8883], ["Al", 0.8994, 0.1933, 0.834], ["N", 0.7473, 0.4405, 0.7271], ["O", 0.9763, 0.5184, 0.9614], ["Al", 0.924, 0.6052, 0.6546], ["O", 0.3165, 0.406, 0.8943], ["O", 0.0903, 0.4699, 0.908], ["N", 0.0345, 0.3609, 0.8198], ["Al", 0.5252, 0.6908, 0.7102], ["Al", 0.896, 0.414, 0.7115], ["Er", 0.8176, 0.9652, 0.8728], ["N", 0.1471, 0.3011, 0.9533], ["O", 0.6472, 0.6285, 0.7091], ["Al", 0.588, 0.9701, 0.8242], ["O", 0.1982, 0.088, 0.9121], ["N", 0.0484, 0.4679, 0.7354], ["Er", 0.4569, 0.7176, 0.7686], ["Er", 0.3227, 0.4951, 0.934], ["O", 0.3145, 0.8039, 0.7645], ["N", 0.0494, 0.1075, 0.6392], ["Al", 0.8224, 0.5158, 0.9489], ["Er", 0.1783, 0.3597, 0.7317], ["Al", 0.1782, 0.1532, 0.9462], ["O", 0.5048, 0.0046, 0.6758], ["Er", 0.2365, 0.5798, 0.6673], ["O", 0.3281, 0.6764, 0.956], ["Er", 0.5131, 0.4124, 0.7291], ["O", 0.5378, 0.3231, 0.9072], ["Al", 0.6819, 0.3199, 0.759], ["O", 0.3367, 0.7593, 0.6355], ["O", 0.4005, 0.0373, 0.723], ["N", 0.7571, 0.5052, 0.6327], ["Er", 0.8581, 0.8457, 0.936], ["O", 0.4248, 0.4393, 0.6355], ["O", 0.7605, 0.2167, 0.7571], ["O", 0.3999, 0.555, 0.7326], ["O", 0.4788, 0.6737, 0.6743], ["O", 0.6057, 0.9009, 0.8568], ["O", 0.1738, 0.3625, 0.6839], ["O", 0.5943, 0.5363, 0.7725], ["Er", 0.119, 0.6982, 0.7391], ["Er", 0.9505, 0.2482, 0.9214], ["Al", 0.2564, 0.0672, 0.7174], ["O", 0.831, 0.5404, 0.9119], ["Er", 0.6146, 0.5687, 0.6595], ["N", 0.1003, 0.4405, 0.6307], ["Er", 0.4453, 0.3559, 0.8008], ["O", 0.934, 0.7207, 0.7372], ["Al", 0.7825, 0.8676, 0.8079], ["O", 0.8275, 0.1864, 0.9619], ["O", 0.4327, 0.6831, 0.8978], ["O", 0.2996, 0.2443, 0.7162], ["O", 0.8803, 0.8744, 0.7783], ["O", 0.2575, 0.6155, 0.8538], ["O", 0.8872, 0.0305, 0.8256], ["O", 0.4754, 0.9686, 0.907], ["Al", 0.7181, 0.3713, 0.8958], ["Er", 0.956, 0.9236, 0.6667], ["O", 0.1923, 0.8306, 0.9014], ["O", 0.8079, 0.2414, 0.696], ["Er", 0.0804, 0.0708, 0.7768], ["O", 0.534, 0.0316, 0.96], ["N", 0.5646, 0.8639, 0.7241], ["O", 0.2639, 0.0818, 0.8013], ["O", 0.7501, 0.3989, 0.7943], ["Al", 0.6862, 0.3046, 0.8302], ["Er", 0.6358, 0.2281, 0.6674], ["Er", 0.6434, 0.921, 0.6611], ["O", 0.8361, 0.0048, 0.686], ["Er", 0.866, 0.657, 0.861], ["O", 0.673, 0.8134, 0.9612], ["N", 0.6681, 0.3492, 0.9612], ["O", 0.2342, 0.3135, 0.7818], ["Er", 0.0254, 0.4692, 0.8631], ["N", 0.7912, 0.4166, 0.8597], ["O", 0.4896, 0.4817, 0.9574], ["Al", 0.3541, 0.0658, 0.8313], ["O", 0.0727, 0.7627, 0.6385], ["O", 0.7219, 0.1572, 0.8248], ["O", 0.5283, 0.359, 0.681], ["Er", 0.337, 0.0021, 0.9336], ["O", 0.7786, 0.979, 0.9161], ["O", 0.0509, 0.6703, 0.8462], ["Er", 0.2048, 0.7073, 0.8125], ["O", 0.8358, 0.6697, 0.9625], ["Al", 0.3528, 0.5369, 0.8682], ["Er", 0.8251, 0.6494, 0.7803], ["Er", 0.387, 0.8342, 0.8723], ["O", 0.2678, 0.7729, 0.6965], ["O", 0.1766, 0.9869, 0.7493], ["O", 0.0239, 0.0042, 0.9606], ["Er", 0.37, 0.0229, 0.7703], ["O", 0.2461, 0.0397, 0.8609], ["O", 0.1915, 0.8398, 0.9607], ["O", 0.2826, 0.5799, 0.794], ["Al", 0.8057, 0.6231, 0.7133], ["N", 0.4007, 0.9291, 0.8234], ["O", 0.9277, 0.2002, 0.872], ["Er", 0.9508, 0.4021, 0.7796], ["O", 0.1751, 0.0035, 0.6842], ["N", 0.7455, 0.1395, 0.6381], ["O", 0.7242, 0.8074, 0.6372], ["Er", 0.2834, 0.9106, 0.6574], ["O", 0.3702, 0.1299, 0.6382], ["O", 0.9744, 0.5182, 0.6794], ["N", 0.5004, 0.2465, 0.8351], ["O", 0.8572, 0.6872, 0.6776], ["O", 0.7538, 0.2537, 0.9148], ["O", 0.0246, 0.6286, 0.7828], ["Al", 0.5077, 0.3376, 0.9454], ["Er", 0.2999, 0.2565, 0.665], ["Al", 0.2226, 0.4163, 0.8116], ["O", 0.5014, 0.2526, 0.7622], ["Al", 0.6844, 0.1973, 0.9492], ["O", 0.7843, 0.7234, 0.8251], ["Er", 0.967, 0.2409, 0.6592], ["Al", 0.1223, 0.9386, 0.888], ["Er", 0.5579, 0.8624, 0.9308], ["Er", 0.3723, 0.2693, 0.8729], ["Al", 0.4358, 0.9087, 0.7095]]}, "definitions": "The barrier for holes is the channel's valence edge less the insulator's, and that for electrons is the insulator's conduction edge less the channel's. By our own rule, the glass's valence edge passes over one filled level for every 20 anions, which in oxides usually puts it 0.2 to 0.7 eV under the highest, and with nitrogen can put it further. Its conduction edge passes over up to as many empty levels that are spread over fewer than ten atoms.", "run_times": ["r²SCAN and HSE06 on the channel's crystal in our DFT code (4 atoms): 11 s on 16 vCPUs (Intel Xeon).", "melt, quench and vibrations of the glass with PET-MAD, 6 runs (111 atoms): 1,157 to 2,436 s each on 4 vCPUs (AMD EPYC, Intel Xeon).", "r²SCAN relaxation of the glass in our DFT code, 6 runs (111 atoms): 177 to 427 s each on 16 vCPUs (AMD EPYC, Intel Xeon).", "levels of the glass in our DFT code, once with HSE06 and twice with dielectric-dependent PBE0, 6 runs (111 atoms): 336 to 546 s each on 16 vCPUs (Intel Xeon).", "melt and quench of the insulator on the channel with PET-MAD, 10 runs (294 atoms): 498 to 1,694 s each on 16 vCPUs (AMD EPYC, Intel Xeon).", "r²SCAN relaxation of the stack in our DFT code, 10 runs (384 atoms): 398 to 1,455 s each on 16 vCPUs (Intel Xeon)."]}